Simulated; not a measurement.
{"formula": "Ca8In2Sn", "space_group": "C2/m", "property": "plasma frequency and Fermi velocity", "method": {"name": "r²SCAN", "program": "The DFT code and BoltzTraP2 26.3.1", "known_error": "In our tests on 28 metals, its plasma frequencies missed the measured ones by 13% in the median and were mostly too high, most of all in the magnets Fe and FeSn, at 1.7 and 2.6 times the measured."}, "notes": ["BoltzTraP2 interpolated the bands from 463 irreducible k-points. The sums over the Fermi surface are at 300 K, without spin–orbit coupling. The plasma frequency is Drude's, unscreened. All electrons are taken to have one mean free path λ, which isn't calculated. Correlations that make electrons heavier are left out.", "These are the figures of the magnetic order that is given, and can change much with that order."], "caution": "The crystal's structure or ground state is in some doubt; see the notes after the results.", "values": {"plasma_frequency_eV": 1.88, "rms_fermi_velocity_1e5_m_per_s": 3.4, "resistivity_times_mean_free_path_1e-16_ohm_m2": 50.7, "lowest_plasma_frequency_eV": 1.65, "highest_plasma_frequency_eV": 2.13, "resistivity_times_mean_free_path_along_best_axis_1e-16_ohm_m2": 39.4, "resistivity_times_mean_free_path_along_worst_axis_1e-16_ohm_m2": 68.4, "spin_polarisation_of_current_percent": 26}, "structure": {"cell": {"a": 18.838, "b": 5.443, "c": 7.688, "beta": 111.59}, "sites": [["Ca", "4i", 0.099, 0, 0.4442], ["Ca", "4i", 0.1656, 0, 0.9477], ["Ca", "4i", 0.3007, 0, 0.7084], ["Ca", "4i", 0.4768, 0, 0.2216], ["In", "4i", 0.3218, 0, 0.312], ["Sn", "2a", 0, 0, 0]], "relaxed_in": "r²SCAN", "starting_structure": "a calculated one from the Alexandria database"}, "ground_state": {"method": "r²SCAN", "program": "dft", "energy_above_hull_meV_per_atom": 28, "magnetic_order": "ferromagnetic", "kind_of_order_is_decided_in_this_method": false}, "notes_on_the_results": {"notes": ["The plasma frequency is 2.13 eV along b, 1.84 at 3° from the normal to the ab plane and 1.65 at 3° from a, with a root mean square of 1.88.", "The resistivity times λ is 39.4 × 10⁻¹⁶ Ω m² along b, 52.3 at 8° from c and 68.4 at 8° from the normal to the bc plane, with a harmonic mean of 50.7.", "The mean plasma frequency is 1.49 eV for the majority spin and 1.15 eV for the minority spin, which add in squares. In these sums the two spins have 0.26 and 0.13 states per eV and atom, with root-mean-square velocities of 3.30 and 3.58 × 10⁵ m/s. With one relaxation time, the current's spin polarisation is 26%, in favour of the majority spin.", "The remaining notes are on the crystal's structure and ground state.", "The magnetic order is undecided, since a rougher run with opposed spins, which are slight within the atomic spheres, ended near or below parallel spins and wasn't followed up. DFT often gives a metal weak moments that the real one lacks, so this one's may not be real."]}, "run_times": {"this_property": ["r²SCAN single point with band energies, 5 runs (11 atoms, 243 k-points, spin-polarised): from 37 s (bands at 70 k-points) to 75 s (bands at 320 k-points) on 16 vCPUs (AMD EPYC), summing to 4.5 min.", "BoltzTraP2, band interpolation and Boltzmann transport, 3 runs (11 atoms, 9 bands): from 3 s (70 irreducible k-points) to 3 s (463 irreducible k-points) on 4 vCPUs (AMD EPYC), summing to 9 s.", "Together these used 73 vCPU-minutes."]}}